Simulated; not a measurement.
{"formula": "La5Pb3Sb", "space_group": "P6_3/mcm", "property": "band gap", "method": {"name": "HSE06, without phonons or spin–orbit coupling, but for the values that name the coupling", "program": "dft", "known_error": "In our tests HSE06 closed several narrow gaps, of up to 0.3 eV, and an optical one of 0.75 eV. A zero can also be false where the real crystal has a lower symmetry."}, "structure": {"cell": {"a": 9.843, "c": 7.365}, "sites": [["La", "4d", "1/3", "2/3", 0], ["La", "6g", 0.257, 0, 0.25], ["Pb", "6g", 0.6052, 0, 0.25], ["Sb", "2b", 0, 0, 0]], "relaxed_in": "r²SCAN", "starting_structure": "a calculated one from the Materials Project"}, "values": {"band_gap_eV": 0.0, "band_gap_with_spin_orbit_eV": 0.0}, "ground_state": {"method": "r²SCAN", "program": "dft", "energy_above_hull_meV_per_atom": 76, "band_gap_eV": 0.0, "band_gap_with_spin_orbit_eV": 0.0, "magnetic_order": "none"}, "notes_on_the_results": {"notes": ["The valence and conduction bands overlap, by at least 0.13 eV.", "When HSE06 is made self-consistent with spin–orbit coupling, any gap is still under 0.05 eV."]}, "run_times": {"this_property": ["HSE06 single point with band energies (18 atoms, 36 k-points, bands at 6 k-points): 71 s on 32 vCPUs (AMD EPYC).", "HSE06+SOC single point with band energies (18 atoms, 36 k-points, bands at 2 k-points): 23 min on 8 vCPUs (AMD EPYC).", "Together these used 3.7 vCPU-hours."]}}